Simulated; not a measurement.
{"formula": "Ba(SH)2", "space_group": "P-3m1", "property": "one free layer's structure and bands, and the energy to peel it off the crystal", "method": {"name": "r²SCAN+rVV10, with HSE06 for the gap that is marked so", "program": "dft", "known_error": "In our tests its exfoliation energies lay within the wide scatter of measurements for three crystals and 35% under the one measurement for a fourth, the gaps of 11 monolayers were on average a fifth narrower than tunnelling spectra give on a substrate (which itself narrows them), and the ionisation energies of three dichalcogenides were within 0.15 eV of the usual values on a substrate, so that with the narrow gaps their affinities came out 0.4 to 0.6 eV too large, while wide-gap BN's ionisation energy was 1.5 eV too small. Those tests were all without HSE06."}, "notes": ["The layers touch through hydrogen atoms and may be held by hydrogen bonds, which hold none of the crystals in our tests.", "The layer's values leave out spin–orbit coupling.", "The shortest contact between the crystal's layers is H–H.", "The layer was relaxed with about 14 Å of vacuum between its images, keeping its symmetry, and wasn't tested for distortions or unstable vibrations. Its cell is converged to about 0.3% by its stress, with any steps made between relaxations in fixed cells.", "The space group and the ground state are the bulk crystal's, as are the sizes of the errors in the later notes, though their warnings about the method hold for the layer too.", "The remaining notes are on the crystal's structure and ground state.", "The gap in r²SCAN+rVV10 is typically 20 to 30% too narrow, by our tests."], "caution": "Some of these results are doubtful; see the notes after them.", "values": {"exfoliation_energy_meV_per_Å2": 12.1, "exfoliation_energy_meV_per_atom": 51, "layer_band_gap_eV": 4.34, "layer_gap_is_direct": false, "layer_least_direct_gap_eV": 4.5, "layer_valence_top_at": "Γ", "layer_conduction_bottom_at": "M", "layer_band_gap_hse06_eV": 4.88, "layer_ionisation_energy_eV": 5.52, "layer_electron_affinity_eV": 1.17, "layer_magnetic_order": "none", "layer_thickness_between_outermost_nuclei_Å": 5.46, "layer_strain_when_freed_percent": 0.3, "layer_spacing_in_the_crystal_Å": 5.8, "shortest_contact_between_layers_Å": 2.87}, "structure": {"free_layer": {"layer_group_in_its_standard_setting": "p-3m1", "cell": {"a": 4.963, "b": 4.963, "gamma": 120.0}, "columns": ["element", "x", "y", "height_Å"], "atoms": [["Ba", 0.0, 0.0, 0.0], ["H", 0.3333, 0.6667, -2.732], ["H", 0.6667, 0.3333, 2.732], ["S", 0.3333, 0.6667, -1.392], ["S", 0.6667, 0.3333, 1.392]], "relaxed_in": "r²SCAN+rVV10"}, "bulk_crystal": {"cell": {"a": 4.946, "c": 5.799}, "sites": [["Ba", "1a", 0, 0, 0], ["H", "2d", "1/3", "2/3", 0.4728], ["S", "2d", "1/3", "2/3", 0.2412]], "relaxed_in": "r²SCAN+rVV10", "starting_structure": "a calculated one, made by putting other elements into a structure from the Materials Project or the Crystallography Open Database and relaxing it with the learned potential PET-OMat"}}, "ground_state": {"method": "r²SCAN+rVV10", "program": "dft", "energy_above_hull_meV_per_atom": 71, "magnetic_order": "none"}, "notes_on_the_results": {"notes": ["Where the edges lie is less sure than the gap, since other valleys may come close.", "In HSE06, by the DFT code, at the same positions and without spin–orbit coupling, the layer's gap is 4.88 eV, direct or nearly so. The crystal's gap in HSE06 is 4.23 eV.", "The remaining notes are on the crystal's structure and ground state.", "The crystal lies 71 meV per atom above another structure of this formula, one from our own calculations in space group P2_1/c."]}, "run_times": {"this_property": ["r²SCAN+rVV10 single point, 8 runs (5 atoms): from 3 s to 6 s (both of those: 5×5×5 k-mesh) on 4 vCPUs (AMD EPYC), summing to 36 s.", "r²SCAN+rVV10 relaxation in a fixed cell, 4 runs (5 atoms, 4 steps): from 5 s to 10 s (both of those: 25 k-points, cell with vacuum) on 4 vCPUs (AMD EPYC), summing to 26 s.", "r²SCAN+rVV10 single point with band energies, 3 runs (5 atoms, 25 k-points, cell with vacuum): from 5 s (bands at 12 k-points) to 9 s (bands at 32 k-points) on 4 vCPUs (AMD EPYC), summing to 21 s.", "HSE06 single point with band energies (5 atoms, 16 k-points, bands at 4 k-points, cell with vacuum): 13 s on 16 vCPUs (AMD EPYC).", "HSE06 single point with band energies (5 atoms, 4×4×4 k-mesh, bands at 2 k-points): 7 s on 16 vCPUs (AMD EPYC 7R13).", "Together these used 11 vCPU-minutes."]}}